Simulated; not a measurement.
{"material": "P6₃/mmc Cd(0001) on P6₃/mmc PdTe(10-10)", "family": "joints between two conductors", "design": {"substrate": "PdTe", "film": "Cd", "fit": 1}, "method": "One abrupt interface between two stoichiometric slabs in vacuum, at 0 K, with the film strained to the substrate. Indices are on the axes of each space group's standard setting. Each crystal was relaxed beforehand in r²SCAN+rVV10 in VASP. The learned potential PET-MAD ranked its faces and endings, and with D3 chose the arrangement, and but for magnetic metals and some other magnets set the film's thinning and inner displacements and each slab's far face, which DFT holds as they are. r²SCAN+rVV10 in our DFT code (PAW, 480 eV, dipole correction) relaxed up to 6 Å on each side of the interface, and the same atoms of each slab alone, for up to three pairs of endings. The values are those of the pair with the highest work of separation less the cost of its two cuts, which is the potential's less what the bare slabs gain in DFT.", "check_against_measurements": {"summary": "The works were compared with published values for 30 pairs. The 6 pairs of solid elements, whose values rest on estimated surface energies, were 0.27 J/m² off (root mean square), but the 24 of a metal on a carbide, nitride or boride, mostly measured as liquid drops and then raised by 28% (the median by which the solid metals' calculated surface energies exceed their liquids' measured surface tensions), were 1.3 J/m² too high on average, and their differences hardly beat predicting none (1.15 against 1.26 J/m²). The work functions of 41 faces, nearly all of elements, were 0.31 eV off, and 0.11 eV too low on average. Works between other compounds, and the distance, are unchecked. About a fifth of the library was added after this comparison: most of its magnets, ordered alloys and semimetals, every crystal of over 24 atoms, and those with Pr, Nd or a noble gas.", "properties": {"work of separation": {"bar": "missed, with an error in a change of 1.18 J/m², against a bar of 0.45 and 1.44 for predicting no change", "least_change_taken_as_resolved": "1.45 J/m²"}, "contact potential": {"bar": "missed, with an error in a change of 0.41 eV, against a bar of 0.30 and 0.82 for predicting no change", "least_change_taken_as_resolved": "0.45 eV"}}}, "warnings": ["Nothing tests how far the two crystals would react in time, or whether this interface could be grown. Other faces, endings or oxygen contents can give very different values."], "caution": "Some of these results are doubtful; see the notes after them.", "substrate": {"formula": "PdTe", "space_group": "P6_3/mmc", "lattice_lengths_A": [4.17, 4.17, 5.708], "face": "(10-10)", "cells_in_the_ending": 1, "outer_planes_before_relaxing": "Te, Pd₂ at 1.2 Å, Te at 2.4 Å", "on_the_relaxed_bare_face": "each element's outermost atom lies at a depth of 0.0 Å for Te and 1.2 Å for Pd", "bare_work_function_eV": 4.96}, "film": {"formula": "Cd", "space_group": "P6_3/mmc", "lattice_lengths_A": [2.981, 2.981, 5.549], "face": "(0001)", "cells_in_the_ending": 1, "outer_planes_before_relaxing": "Cd, Cd at 2.8 Å", "note": "The lattice lengths are the unstrained crystal's, and the bare levels the strained film's.", "bare_work_function_eV": 3.92}, "fit": "16 cells of Cd(0001) on 5 of PdTe(10-10), with [11-20] along [0001], in 119.0 Å² and 160 atoms; the film is strained by +1.0% and −4.2% in the plane and +3.8% along its normal", "values": {"work_of_separation_J_per_m2": 1.01, "shortest_distance_across_A": 2.68, "contact_potential_eV": -1.05}, "standard_errors": {}, "definitions": {"work_of_separation_J_per_m2": "The energy to part the interface into two relaxed slabs, with the film still strained.", "shortest_distance_across_A": "The shortest distance between an atom of the substrate and one of the film.", "contact_potential_eV": "The film's work function less the substrate's, on the bare faces that join."}, "search": ["the learned potential PET-MAD, with D3's dispersion, relaxed 32 placings, and has a work of separation of 1.01 J/m² for this one", "PdTe ends, before relaxing and in one cell of its face, in Te, Pd₂ at 1.2 Å, Te at 2.4 Å", "Cd ends, before relaxing and in one cell of its face, in Cd, Cd at 2.8 Å"], "other_endings": [], "bonding": "shortest distance across 2.68 Å (Cd–Pd, the film's atom first); contacts within 1.17 times their covalent radii and 0.7 Å of both atoms' shortest: Cd–Pd 8.4 per nm² at 2.68–2.85 Å, Cd–Te 8.4 per nm² at 3.02–3.26 Å", "structure": {"cell_A": [[0.0, 5.708, 0.0], [-20.85, 0.0, 0.0], [0.0, 0.0, 40.32]], "symbols": "Te Pd Pd Te Te Pd Pd Te Te Pd Pd Te Te Pd Pd Te Te Pd Pd Te Te Pd Pd Te Te Pd Pd Te Te Pd Pd Te Te Pd Pd Te Te Pd Pd Te Te Pd Pd Te Te Pd Pd Te Te Pd Pd Te Te Pd Pd Te Te Pd Pd Te Te Pd Pd Te Te Pd Pd Te Te Pd Pd Te Te Pd Pd Te Te Pd Pd Te Cd Cd Cd Cd Cd Cd Cd Cd Cd Cd Cd Cd Cd Cd Cd Cd Cd Cd Cd Cd Cd Cd Cd Cd Cd Cd Cd Cd Cd Cd Cd Cd Cd Cd Cd Cd Cd Cd Cd Cd Cd Cd Cd Cd Cd Cd Cd Cd Cd Cd Cd Cd Cd Cd Cd Cd Cd Cd Cd Cd Cd Cd Cd Cd Cd Cd Cd Cd Cd Cd Cd Cd Cd Cd Cd Cd Cd Cd Cd Cd", "substrate_atoms": 80, "positions_from_the_learned_potential_A": [[-16.67, 1.41, 6.65], [-14.59, 0.01, 7.85], [-14.59, 2.82, 7.85], [-12.5, 4.27, 8.87], [-14.59, 1.42, 10.24], [-16.68, 5.69, 11.37], [-16.68, 2.86, 11.37], [-14.6, 4.28, 12.57], [-16.68, 1.43, 13.77], [-14.57, 0.01, 14.95], [-14.58, 2.86, 14.96], [-12.49, 4.29, 16.12], [-14.57, 1.43, 17.35], [-16.68, 0.02, 18.46], [-16.68, 2.9, 18.45], [-14.61, 4.29, 19.74], [-12.5, 1.41, 6.65], [-10.42, 0.01, 7.85], [-10.42, 2.82, 7.85], [-8.34, 4.27, 8.87], [-10.42, 1.42, 10.24], [-12.51, 5.69, 11.37], [-12.51, 2.86, 11.37], [-10.43, 4.28, 12.57], [-12.51, 1.43, 13.77], [-10.4, 0.01, 15.0], [-10.41, 2.85, 15.0], [-8.33, 4.28, 16.18], [-10.4, 1.42, 17.44], [-12.51, 0.0, 18.55], [-12.52, 2.85, 18.55], [-10.46, 4.27, 19.71], [-8.33, 1.41, 6.65], [-6.25, 0.01, 7.85], [-6.25, 2.82, 7.85], [-4.16, 4.27, 8.87], [-6.25, 1.42, 10.24], [-8.34, 5.69, 11.37], [-8.34, 2.86, 11.37], [-6.26, 4.28, 12.57], [-8.34, 1.43, 13.77], [-6.25, 0.0, 14.99], [-6.26, 2.84, 15.02], [-4.18, 4.28, 16.18], [-6.25, 1.41, 17.46], [-8.32, 5.69, 18.65], [-8.32, 2.81, 18.67], [-6.26, 4.25, 19.87], [-4.16, 1.41, 6.65], [-2.08, 0.01, 7.85], [-2.08, 2.82, 7.85], [-20.85, 4.27, 8.87], [-2.08, 1.42, 10.24], [-4.17, 5.69, 11.37], [-4.17, 2.86, 11.37], [-2.08, 4.28, 12.57], [-4.17, 1.43, 13.77], [-2.11, 0.01, 15.0], [-2.1, 2.85, 15.01], [-0.02, 4.29, 16.13], [-2.1, 1.42, 17.45], [-4.19, 5.69, 18.64], [-4.2, 2.8, 18.69], [-2.07, 4.27, 19.71], [-20.84, 1.41, 6.65], [-18.76, 0.01, 7.85], [-18.76, 2.82, 7.85], [-16.68, 4.27, 8.87], [-18.76, 1.42, 10.24], [-20.85, 5.69, 11.37], [-0.0, 2.86, 11.37], [-18.77, 4.28, 12.57], [-20.85, 1.43, 13.77], [-18.79, 0.02, 14.96], [-18.79, 2.86, 14.96], [-16.68, 4.3, 16.06], [-18.78, 1.46, 17.37], [-20.84, 0.02, 18.57], [-20.84, 2.86, 18.58], [-18.75, 4.34, 19.73], [-20.04, 4.08, 33.67], [-19.22, 2.65, 30.79], [-20.04, 4.07, 27.95], [-19.37, 2.67, 25.33], [-20.06, 4.06, 22.48], [-17.44, 2.65, 33.67], [-16.61, 1.22, 30.79], [-17.44, 2.65, 27.95], [-16.63, 1.11, 25.31], [-18.36, 1.55, 22.82], [-20.04, 1.23, 33.67], [-19.22, 5.5, 30.79], [-20.04, 1.22, 27.95], [-19.32, 5.51, 25.05], [-20.59, 1.39, 20.95], [-17.44, 5.51, 33.67], [-16.61, 4.08, 30.79], [-17.44, 5.5, 27.95], [-16.64, 3.96, 25.07], [-16.53, 1.5, 20.7], [-14.83, 4.08, 33.67], [-14.01, 2.65, 30.79], [-14.83, 4.07, 27.95], [-13.94, 2.67, 25.28], [-16.78, 4.47, 22.23], [-12.22, 2.65, 33.67], [-11.4, 1.22, 30.79], [-12.22, 2.65, 27.95], [-11.32, 1.26, 25.16], [-13.38, 4.09, 22.52], [-14.83, 1.23, 33.67], [-14.01, 5.5, 30.79], [-14.83, 1.22, 27.95], [-13.94, 5.49, 25.22], [-14.79, 1.29, 22.87], [-12.22, 5.51, 33.67], [-11.4, 4.08, 30.79], [-12.22, 5.5, 27.95], [-11.31, 4.11, 25.0], [-12.69, 1.41, 20.91], [-9.62, 4.08, 33.67], [-8.8, 2.65, 30.79], [-9.62, 4.07, 27.95], [-8.67, 2.67, 25.16], [-10.57, 5.62, 22.42], [-7.01, 2.65, 33.67], [-6.19, 1.22, 30.79], [-7.01, 2.65, 27.95], [-6.26, 1.31, 23.51], [-7.82, 4.18, 22.5], [-9.62, 1.23, 33.67], [-8.8, 5.5, 30.79], [-9.62, 1.22, 27.95], [-8.66, 5.61, 25.11], [-10.46, 2.71, 22.41], [-7.01, 5.51, 33.67], [-6.19, 4.08, 30.79], [-7.01, 5.5, 27.95], [-6.23, 4.13, 25.18], [-8.08, 1.35, 21.08], [-4.41, 4.08, 33.67], [-3.58, 2.65, 30.79], [-4.4, 4.07, 27.95], [-3.81, 2.65, 25.15], [-4.67, 4.16, 22.5], [-1.8, 2.65, 33.67], [-0.98, 1.22, 30.79], [-1.8, 2.65, 27.95], [-1.13, 1.26, 25.15], [-2.06, 2.67, 22.4], [-4.41, 1.23, 33.67], [-3.58, 5.5, 30.79], [-4.4, 1.22, 27.95], [-3.79, 5.59, 25.08], [-4.42, 1.33, 21.09], [-1.8, 5.51, 33.67], [-0.98, 4.08, 30.79], [-1.8, 5.5, 27.95], [-1.14, 4.11, 25.04], [-1.89, 5.59, 22.42]], "relaxed_positions_A": [[-16.67, 1.41, 6.65], [-14.59, 0.01, 7.85], [-14.59, 2.82, 7.85], [-12.5, 4.27, 8.87], [-14.59, 1.42, 10.24], [-16.68, 5.69, 11.37], [-16.68, 2.86, 11.37], [-14.6, 4.28, 12.57], [-16.68, 1.43, 13.77], [-14.57, 0.01, 14.97], [-14.59, 2.85, 14.98], [-12.5, 4.28, 16.11], [-14.58, 1.43, 17.39], [-16.68, 0.01, 18.47], [-16.67, 2.89, 18.43], [-14.59, 4.28, 19.78], [-12.5, 1.41, 6.65], [-10.42, 0.01, 7.85], [-10.42, 2.82, 7.85], [-8.34, 4.27, 8.87], [-10.42, 1.42, 10.24], [-12.51, 5.69, 11.37], [-12.51, 2.86, 11.37], [-10.43, 4.28, 12.57], [-12.51, 1.43, 13.77], [-10.4, -0.0, 15.02], [-10.41, 2.84, 15.03], [-8.32, 4.26, 16.18], [-10.4, 1.41, 17.46], [-12.52, -0.01, 18.53], [-12.52, 2.84, 18.53], [-10.44, 4.26, 19.71], [-8.33, 1.41, 6.65], [-6.25, 0.01, 7.85], [-6.25, 2.82, 7.85], [-4.16, 4.27, 8.87], [-6.25, 1.42, 10.24], [-8.34, 5.69, 11.37], [-8.34, 2.86, 11.37], [-6.26, 4.28, 12.57], [-8.34, 1.43, 13.77], [-6.25, -0.01, 14.99], [-6.25, 2.84, 15.0], [-4.19, 4.26, 16.18], [-6.25, 1.39, 17.46], [-8.31, 5.68, 18.62], [-8.31, 2.81, 18.64], [-6.26, 4.24, 19.9], [-4.16, 1.41, 6.65], [-2.08, 0.01, 7.85], [-2.08, 2.82, 7.85], [-20.85, 4.27, 8.87], [-2.08, 1.42, 10.24], [-4.17, 5.69, 11.37], [-4.17, 2.86, 11.37], [-2.08, 4.28, 12.57], [-4.17, 1.43, 13.77], [-2.11, 0.0, 15.03], [-2.09, 2.84, 15.03], [-0.01, 4.28, 16.12], [-2.11, 1.41, 17.47], [-4.2, 5.68, 18.63], [-4.2, 2.81, 18.65], [-2.07, 4.26, 19.7], [-20.84, 1.41, 6.65], [-18.76, 0.01, 7.85], [-18.76, 2.82, 7.85], [-16.68, 4.27, 8.87], [-18.76, 1.42, 10.24], [-20.85, 5.69, 11.37], [-0.0, 2.86, 11.37], [-18.77, 4.28, 12.57], [-20.85, 1.43, 13.77], [-18.78, 0.01, 14.98], [-18.78, 2.86, 14.97], [-16.68, 4.3, 16.07], [-18.78, 1.45, 17.39], [-20.84, 0.01, 18.54], [-20.83, 2.85, 18.54], [-18.77, 4.32, 19.77], [-20.06, 4.11, 33.67], [-19.24, 2.68, 30.78], [-20.06, 4.1, 27.94], [-19.35, 2.71, 25.32], [-20.06, 4.12, 22.53], [-17.45, 2.68, 33.67], [-16.63, 1.25, 30.78], [-17.45, 2.67, 27.94], [-16.65, 1.22, 25.33], [-18.43, 1.46, 22.84], [-20.06, 1.25, 33.67], [-19.24, 5.53, 30.78], [-20.06, 1.24, 27.94], [-19.32, 5.54, 25.18], [-20.61, 1.39, 20.92], [-17.45, 5.54, 33.67], [-16.63, 4.1, 30.78], [-17.45, 5.53, 27.94], [-16.65, 4.07, 25.07], [-16.58, 1.51, 20.72], [-14.85, 4.11, 33.67], [-14.02, 2.68, 30.78], [-14.85, 4.1, 27.94], [-13.97, 2.68, 25.28], [-16.75, 4.4, 22.21], [-12.24, 2.68, 33.67], [-11.42, 1.25, 30.78], [-12.24, 2.67, 27.94], [-11.35, 1.25, 25.2], [-13.33, 4.07, 22.55], [-14.85, 1.25, 33.67], [-14.02, 5.53, 30.78], [-14.85, 1.24, 27.94], [-13.96, 5.5, 25.27], [-14.79, 1.21, 22.86], [-12.24, 5.54, 33.67], [-11.42, 4.1, 30.78], [-12.24, 5.53, 27.94], [-11.34, 4.11, 24.93], [-12.71, 1.4, 20.9], [-9.64, 4.11, 33.67], [-8.81, 2.68, 30.78], [-9.63, 4.1, 27.94], [-8.7, 2.66, 25.21], [-10.52, 5.63, 22.4], [-7.03, 2.68, 33.67], [-6.21, 1.25, 30.78], [-7.03, 2.67, 27.94], [-6.26, 1.29, 23.59], [-7.79, 4.19, 22.59], [-9.64, 1.25, 33.67], [-8.81, 5.53, 30.78], [-9.63, 1.24, 27.94], [-8.7, 5.58, 25.19], [-10.43, 2.72, 22.37], [-7.03, 5.54, 33.67], [-6.21, 4.1, 30.78], [-7.03, 5.53, 27.94], [-6.23, 4.11, 25.23], [-8.03, 1.35, 21.07], [-4.42, 4.11, 33.67], [-3.6, 2.68, 30.78], [-4.42, 4.1, 27.94], [-3.76, 2.66, 25.19], [-4.68, 4.18, 22.57], [-1.82, 2.68, 33.67], [-0.99, 1.25, 30.78], [-1.82, 2.67, 27.94], [-1.11, 1.27, 25.19], [-2.04, 2.71, 22.38], [-4.42, 1.25, 33.67], [-3.6, 5.53, 30.78], [-4.42, 1.24, 27.94], [-3.77, 5.6, 25.15], [-4.46, 1.35, 21.08], [-1.82, 5.54, 33.67], [-0.99, 4.1, 30.78], [-1.82, 5.53, 27.94], [-1.12, 4.13, 24.95], [-1.96, 5.63, 22.4]], "largest_force_eV_per_A": 0.022}, "notes_on_the_results": {"warnings": ["The joined cell has rearranged, moving an atom of Cd in Cd by 2.4 Å, and another search could end elsewhere."]}, "run_times": ["structure search with the learned potential PET-MAD and D3 (160 atoms): 312 s on 16 vCPUs (AMD EPYC).", "r²SCAN+rVV10 relaxation of a slab in our DFT code, 3 runs (80 to 160 atoms): 207 to 2,080 s each on 16 vCPUs (Intel Xeon).", "r²SCAN+rVV10 single point of a slab in our DFT code (160 atoms): 220 s on 60 vCPUs (Intel Xeon).", "r²SCAN+rVV10 single point of a slab in our DFT code, 2 runs (80 atoms): 92 to 194 s each on 16 vCPUs (Intel Xeon)."]}